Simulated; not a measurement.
{"formula": "Cu2CdSiTeSe3", "space_group": "Cm", "property": "point defect", "of": {"defect": "Cu vacancy"}, "method": {"name": "r²SCAN supercell at one k-point, searched from several starting structures in PBEsol, corrected for its size, and set against HSE06's band edges", "program": "VASP 6.6.1, with our DFT code for the band edges and the permittivity, and pydefect 0.10.1 for the correction", "known_error": "This sort of defect wasn't checked systematically, but donors' levels deeper than 0.1 eV were 0.4 eV from measured ones on average, and anion vacancies' 0.6 eV; formation energies were 0.5 eV off for Schottky and Frenkel pairs, nearly all in halides, and a like calculation of neutral oxygen vacancies was 0.8 eV off."}, "notes": ["Charges from +1 to −1 were calculated, in a supercell of 48 atoms whose images lie 10.7 Å apart. There, at one mean-value k-point, away from Γ, VASP relaxed six defect structures with PBEsol, and then, with r²SCAN, the best at each charge that the defect held. A relaxation stops, often at its first step in the second functional, once it is predicted to gain under 4 meV more in the first or 8 meV in the second, and that gain is counted. One that runs out of steps may have up to 50 meV left. The size correction (after Kumagai and Oba) uses a static permittivity of 11.2 to 12.0 by axis.", "The remaining notes are on the crystal's structure and ground state.", "r²SCAN puts Cu's and Ag's filled d levels too high, so such a compound's gap is typically 0.6 to 1.1 eV too narrow, and can close."], "values": {"host_band_gap_eV": 1.37, "stable_charges": [0, -1], "transition_levels": [{"charges": "0/-1", "above_valence_band_eV": 0.06, "below_conduction_band_eV": 1.32, "kind": "shallow acceptor"}], "formation_energy_with_fermi_level_at_valence_band_top_eV": {"0": 0.74, "-1": 0.8}, "formation_energy_with_fermi_level_in_mid_gap_eV": 0.11, "growth_for_these_energies": {"favours_the_defect": "most", "chemical_potentials_from_elements_at_0_K_eV": {"Cu": -0.02}, "in_equilibrium_with": ["the phases into which the crystal would decompose, in its place", "solid Cu₄Si from our own calculations", "solid Cu₃SiSe₄ from OQMD", "solid SiSe₂ (structure by analogy)"]}}, "structure": {"cell": {"a": 8.287, "b": 8.237, "c": 6.878, "beta": 126.03}, "sites": [["Cu", "4b", 0, 0.2373, 0], ["Cd", "2a", 0.4943, 0, 0.4776], ["Si", "2a", 0.9767, 0, 0.4798], ["Te", "2a", 0.3524, 0, 0.7599], ["Se", "2a", 0.8913, 0, 0.7448], ["Se", "4b", 0.3576, 0.2779, 0.2237]], "relaxed_in": "r²SCAN", "starting_structure": "a calculated one from the Open Quantum Materials Database"}, "ground_state": {"method": "r²SCAN", "program": "our DFT code", "energy_above_hull_meV_per_atom": 21, "magnetic_order": "none"}, "notes_on_the_results": {"notes": ["Aligned by the mean electrostatic potential, HSE06's valence-band top lies 0.56 eV below r²SCAN's, and its conduction-band bottom 0.12 eV above r²SCAN's, whose gap is 0.69 eV with the supercell's settings. These values leave out spin–orbit coupling, which narrows the ground state's gap by 0.06 eV. Unless it is said below, a deep level stays put while those edges move, so its depth changes by that edge's shift.", "The level (0/−1) is shallow: no deeper state of its hole was found by a search that began in PBEsol, and a hydrogen-like model with a calculated band mass of 0.58 free-electron masses binds it by roughly 0.058 eV.", "At a charge of −1, its 3 nearest Se (at first 2.43 Å away) move about 0.05 Å inwards, and its nearest Te (at first 2.56 Å away) moves about 0.2 Å inwards.", "These energies put the crystal 21 meV per atom above its competing phases of other formulas, which is within the functional's error, so it is taken as level with them, which narrows the chemical potentials' range or fixes them.", "With the Fermi level less than 0.57 eV below the conduction-band bottom its energy is below zero, so it would form until it had pushed the Fermi level back."]}, "run_times": {"this_property": ["Our DFT code, r²SCAN single point (8 atoms, 60 k-points): 6 s on 4 vCPUs (AMD EPYC 9R45).", "Our DFT code, HSE06 single point with band energies (8 atoms, 75 k-points, bands at 3 k-points): 87 s on 16 vCPUs (Intel Xeon 6975P-C).", "Our DFT code, r²SCAN single point with band energies (8 atoms, 5×5×5 k-mesh, bands at 4 k-points): 13 s on 4 vCPUs (Intel Xeon 6975P-C).", "Our DFT code, r²SCAN DFPT Γ-point phonons, permittivity and Born charges with their ground state (8 atoms, 200 k-points, further k-points of its own for the field's response): 3.0 min on 16 vCPUs (AMD EPYC).", "pydefect, finite-size charge corrections, 5 runs: 2 to 3 s each on 4 vCPUs, summing to 12 s.", "Its runs, timed or not, include those on the perfect crystal, and any on an element, but not those behind its hull of competing phases."]}}